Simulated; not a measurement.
{"formula": "RhO2", "space_group": "P4_2/mnm", "property": "magnetocrystalline anisotropy and orbital moments", "method": {"name": "r²SCAN with spin–orbit coupling, by second variation with a local stand-in for r²SCAN's exchange–correlation kernel in the spins' response", "program": "dft", "known_error": "On 20 ferromagnetic metals in our tests, given their measured structures and orders, it had the measured easy direction for 15 and the anisotropy constant within a factor of two for 10, but another order can reverse its sign."}, "notes": ["These values belong to the calculated collinear order, which may well not be the real one, and another order would have others.", "The finest k-mesh has 5,488 points, with 47 empty bands and a smearing of 0.1 eV.", "The remaining notes are on the crystal's structure and ground state.", "Without a U, r²SCAN can turn an insulating oxide or halide with moments into a metal.", "r²SCAN can give a metal moments that are too large, or that the real one lacks, and can choose the wrong order."], "caution": "The crystal's structure or ground state is in some doubt; see the notes after the results.", "structure": {"cell": {"a": 4.495, "c": 3.089}, "sites": [["Rh", "2a", 0, 0, 0], ["O", "4f", 0.3063, 0.3063, 0]], "relaxed_in": "r²SCAN", "starting_structure": "a measured one from the Crystallography Open Database"}, "values": {"anisotropy_constant_MJ_per_m3": null}, "ground_state": {"method": "r²SCAN", "program": "dft", "energy_above_hull_meV_per_atom": 0, "magnetic_order": "ferromagnetic", "kind_of_order_is_decided_in_this_method": false}, "notes_on_the_results": {"notes": ["None of the figures below is given as a value, since it is an oxide or a halide that comes out as a metal, which is often false and then spoils the anisotropy.", "Spin–orbit coupling is added to the collinear state by second variation. In r²SCAN the spin moments within atomic spheres are Rh 0.32, O 0.15 μB. The net spin moment gives μ₀M = 0.26 T.", "The easy axis comes out as c. Spins at right angles to it, along a, cost 0.50 meV per magnetic atom more, so K = 2.57 MJ/m³, to within about 0.04 from the k-points and their smearing.", "Orbital moments within atomic spheres, in second variation, with the spins along c and then along a, and positive where parallel to the atom's spin: Rh 0.030 and 0.010; O 0.008 and 0.004 μB.", "The remaining notes are on the crystal's structure and ground state.", "The magnetic order is undecided, since the lowest states are too close to rank with confidence.", "The ground state leaves out spin–orbit coupling, which is strong on Rh, and can change or remove the moments, and with them the order and any gap."]}, "run_times": {"this_property": ["r²SCAN single point with force-theorem magnetic anisotropy (6 atoms, 686 k-points, spin-polarised): 15 s on 4 vCPUs (AMD EPYC).", "r²SCAN single point with force-theorem magnetic anisotropy (6 atoms, 686 k-points, 5,488-point k-mesh for the non-self-consistent bands, spin-polarised): 41 s on 16 vCPUs (AMD EPYC).", "pymatgen, Ewald sums of magnetic dipoles: 2 s on 4 vCPUs (AMD EPYC).", "Together these used 12 vCPU-minutes."]}}